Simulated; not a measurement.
{"property": "adsorption energy", "adsorbate": "N", "adsorbate_name": "nitrogen atom", "adsorbate_formula": "N", "surface": "bare MgO(100)", "series": ["Adsorption of single atoms on bare MgO(100), changing the element", "Adsorption of NHx on bare MgO(100), changing the number of H", "Adsorption of N on bare oxides, changing the oxide"], "definition": "The energy of the slab with one adsorbate, less those of the relaxed clean slab and the free adsorbate, so that a negative one means binding. It has no zero-point, thermal or spin–orbit term.", "method": "Plane-wave PAW DFT, with a dipole correction and Gaussian smearing of 0.01 eV, extrapolated to none. r²SCAN+rVV10 relaxed the slabs at a cutoff of 570 eV with the Γ point. rev-vdW-DF2, RPBE-D3, HSE06-D3 and ωB97M-V are self-consistent single points on those structures, at 510 eV (570 for ωB97M-V). D3 is the dftd3 library's, with zero damping for RPBE and Becke–Johnson damping for HSE06. The free adsorbate is in a box, at Γ. The DFT code's cutoffs are the middle of a smooth edge, and its single points have its search for lower electronic states. Its runs with the adsorbate are spin-polarised, with the total moment held.", "slab": "The slab was cut from the bulk crystal, with 3 planes, of which the lowest is held. Its back is bare and relaxed. Its cell has 48 Mg and 48 O, and one adsorbate on one side, which is 0.71 per nm².", "search": "The learned potential PET-MAD with D3 proposed poses from 64 starts and 8 further moves. DFT took a few steps in 4 trials, starting with 1 or 3 unpaired electrons, and went on to relax 2. The search didn't look for reactions with the surface or for sites beneath it, which may lie lower. Starts were put in contact, so a barrier may lie between the gas and a structure here.", "known_errors": "Against 25 measured energies of small molecules on bare MgO, TiO₂ and ZnO, r²SCAN+rVV10 passed our check. It missed them by 0.12 eV on average (20% of their mean), always binding too strongly, and changes between like cases by 0.08 eV (23%). The other methods' errors in the energies were 9% in rev-vdW-DF2, 17% in RPBE-D3, 24% in HSE06-D3 and 19% in ωB97M-V. None of those adsorbates was a radical or a reactive fragment, so this case counts as unchecked. In 76 adsorptions of molecules on silicon and, less often, its oxide and nitride, mostly weak ones, the mean differences from our values corrected to CCSD(T) were 8% (0.05 eV) for r²SCAN+rVV10, 10% for rev-vdW-DF2, 12% for ωB97M-V, 15% for RPBE-D3 and 17% for HSE06-D3. In 70 random cases, two searches that were at least as thorough as this one differed by over 0.05 eV in five (by up to 1.2 eV, or about 50%), and in a sixth only one of them found a minimum with the molecule whole. So a lower structure is missed in a few per cent or more. In 25 cases, 1.3 to 2 times the area moved the energy by 0.02 eV on average (1%), and 0.19 at most. In 27 cases on nine crystalline faces, a slab half as thick again moved it by 0.01 eV on average (1%) and 0.08 at most, but on rutile TiO₂(110) the thickness moved it by up to 0.3 eV (12%).", "adsorption_energy_eV": {"r²SCAN+rVV10": -0.93, "rev-vdW-DF2": -1.19, "RPBE-D3": -1.02, "HSE06-D3": -1.0, "ωB97M-V": -0.82}, "the_same_from_half_of_N2_eV": {"r²SCAN+rVV10": 3.86, "rev-vdW-DF2": 3.97, "RPBE-D3": 4.03, "HSE06-D3": 3.91, "ωB97M-V": 4.19}, "in_r²SCAN+rVV10": {"geometry": {"about": "A bond here is a distance within 0.4 Å of the sum of two covalent radii, or 0.3 Å with H.", "binding": "It is bonded to 2 Mg and 1 O of the surface.", "bonds_to_the_surface": {"adsorbate N to surface Mg (which had bonds to 5 O)": {"ang": [2.11, 2.11], "bond_index_ICOBI": [0.18, 0.18]}, "adsorbate N to surface O (which had bonds to 5 Mg)": {"ang": [1.47], "bond_index_ICOBI": [1.12]}}, "height_of_its_lowest_N_over_the_outermost_Mg_and_O_ang": 1.18, "largest_move_in_the_slab_but_for_H_ang": {"O": 0.2}, "shortest_distance_to_its_periodic_images_ang": 11.87}, "parts_of_the_energy_eV": {"straining_the_slab": 0.72, "joining_the_two_in_those_shapes": -1.65}, "rVV10's_term_within_the_whole_eV": -0.09, "bader_charges_e": {"net_on_the_adsorbate's_atoms": -0.67, "at_its_closest_bonds_before_and_after": {"surface Mg (which had bonds to 5 O)": [1.74, 1.74], "surface O (which had bonds to 5 Mg)": [-1.74, -1.15]}}, "shift_of_the_vacuum_level_on_adsorption_eV": 0.31, "moments_muB": {"free_adsorbate": 3.0, "clean_slab": 0.0, "slab_with_the_adsorbate": 1.0, "of_which_on_the_adsorbate_by_hirshfeld": 0.73}, "vibrations": {"about": "Harmonic and unscaled. The slab is fixed but for atoms bonded to the adsorbate (unless 6.5 or more times as heavy as their partner), so some modes are partly the slab's. The zero-point change is with all of it fixed. The adsorbed list has only modes with over 12% of their kinetic energy on the adsorbate. Modes against the surface are rough, and those under 100 cm⁻¹ aren't listed.", "adsorbed_per_cm": [887], "change_of_zero_point_energy_on_adsorption_eV": 0.08}, "other_relaxed_structures": [{"binding": "It is bonded to 1 Mg of the surface.", "closest_bonds": ["adsorbate N to surface Mg (which had bonds to 5 O), 2.45 Å"], "moment_muB": 3.0, "energy_from_the_same_zero_eV": -0.19}], "structure": {"about": "In Å, from the slab's nearest atom, with z along the outward normal.", "cell_ang": [[11.866, 0.0, 0.0], [0.0, 11.866, 0.0], [0.0, 0.0, 21.0]], "adsorbate": ["N 0.85 0.00 1.20"], "nearest_atoms_of_the_slab": ["O 0.00 0.00 0.00", "Mg 1.76 -1.57 0.12", "Mg 1.76 1.57 0.12", "O 3.23 0.00 -0.02", "Mg -1.35 -1.56 0.00", "Mg -1.35 1.56 0.00", "O 0.19 -2.98 0.03", "O 0.19 2.98 0.03", "Mg 0.21 0.00 -2.12", "O 1.67 -1.48 -2.05", "O 1.67 1.48 -2.05", "O -2.78 0.00 0.03"]}}, "orbital_levels_from_the_vacuum_eV": {"about": "A thin slab's edges differ from a thick crystal's, and may be those of either face. An empty level within 1.2 eV of the vacuum is left out.", "r²SCAN+rVV10": {"clean_slab_over_the_whole_zone": {"highest_filled": -5.45, "lowest_empty": -1.36}, "free_adsorbate": {"highest_filled": -8.85, "lowest_empty": -3.11}, "with_the_adsorbate_on_the_mesh": {"highest_filled": -4.04, "lowest_empty": -2.08, "shares_of_those_on_the_adsorbate": [0.64, 0.7]}}, "HSE06": {"clean_slab_over_the_whole_zone": {"highest_filled": -6.1, "lowest_empty": -1.22}, "free_adsorbate": {"highest_filled": -9.79, "lowest_empty": -2.74}, "with_the_adsorbate_on_the_mesh": {"highest_filled": -4.78, "lowest_empty": -1.56, "shares_of_those_on_the_adsorbate": [0.64, 0.69]}}}, "runs_below": "They are those on the slab with its adsorbate, and any that ran out of memory. The references' had like inputs, and are left out with their warnings. The first steps were stopped after six on purpose, which the DFT code can call a failure.", "run_times": ["search for poses with the learned potential PET-MAD-S 1.6.0 and D3 (97 atoms): 475 s on 16 vCPUs (AMD EPYC).", "r²SCAN+rVV10 first steps from several poses in the DFT code (97 atoms): 454 s on 8 vCPUs (AMD EPYC).", "r²SCAN+rVV10 relaxation (97 atoms): 154 s on 8 vCPUs (AMD EPYC).", "r²SCAN+rVV10 forces at displaced structures, for vibrations, in the DFT code (97 atoms): 1,720 s on 8 vCPUs (AMD EPYC).", "r²SCAN+rVV10 single point, 2 runs (97 atoms): 137 to 256 s each on 8 vCPUs (AMD EPYC).", "rev-vdW-DF2 and RPBE single points (97 atoms): 198 s on 8 vCPUs (AMD EPYC).", "HSE06 single point (97 atoms): 18 s on one H200.", "ωB97M-V single point (97 atoms): 49 s on one H200."]}